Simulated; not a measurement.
{"material": "amorphous SiO₂/largely crystalline HfO₂ with an oxide layer of 50% Mg and 50% Nb", "family": "dipole layers between amorphous silica and largely crystalline hafnia", "design": {"dopant": "Nb", "codopant": "Mg", "share": 50}, "added_cations_1e14_per_cm2": {"Mg": 3.63, "Nb": 3.63}, "method": "Learned potentials made this structure. NEP89 quenched the two films, and PET-MAD relaxed them, and then, with every mass set to 25 u, melted the middle of the stack at 5000 K, held it at 3200 K for 4.5 ps, cooled it to 1400 K in 9 ps and then to 100 K, and relaxed it. r²SCAN at 500 eV (PAW, Γ point, dipole correction) then relaxed it for up to 12 steps, towards 0.12 eV/Å. Atoms tagged 0 stayed where the potentials put them, and those tagged 2 moved as one body. The undoped stacks' and crystalline oxides' values were calculated beforehand in the DFT code, with the same PAW files. A threshold shift is the vacuum step of a blank, which is the same stack with a layer of HfO₂, less this stack's.", "check_against_measurements": "This method missed its check: for six elements, differences between mean shifts were 0.32 V off, where 0.25 was allowed and predicting no change gives 0.44. That supports a large change's direction, and not its size. The other quantities are unchecked. No measured shift was compared for Nb.", "limits": "There is no silicon channel, gate metal or fixed charge, and the layer was put at the interface by hand. The potentials have no explicit long-range electrostatics. PET-MAD's energies favour large dipoles more than r²SCAN's do, so it probably exaggerates differences between layers. The slab's free faces can set its gap. The melt's height is fixed by an assumed volume for each oxide, which the added thickness mostly repeats.", "note": "This is one small glass. Its step scatters from glass to glass by 0.6 to 1.2 V, depending on the layer, so only the mean of many is a prediction. A state's shares are as the DFT code divides it among the atoms, and another division would give other shares.", "zero_of_the_shifts": "The blank only adds HfO₂ to HfO₂, which should shift nothing, yet its vacuum step lies 0.26 ± 0.05 V from that of the stack with no layer, for an unknown cause. So the zero of these shifts is unsure by about that much, and those from the blank were mostly more negative than the measured ones. This layer's mean shift is negative from the blank and positive from the stack with no layer, so the calculation doesn't show which way it moves a threshold.", "threshold_shift_of_all_cells_V": {"mean": -0.062, "standard_error": 0.082, "cells": 128, "mean_from_the_stack_with_no_layer": 0.203}, "r2SCAN": {"vacuum_step_hafnia_less_silica_eV": -3.043, "slab_gap_eV": 1.883, "highest_filled_state_shares": {"O": 0.94, "Si": 0.05, "Hf": 0.0, "Nb": 0.0, "Mg": 0.01}, "lowest_empty_state_shares": {"O": 0.34, "Si": 0.0, "Hf": 0.04, "Nb": 0.62, "Mg": 0.0}, "threshold_shift_V": 1.472, "largest_force_left_eV_per_angstrom": 0.087, "dopants": {"Mg": {"effective_coordination_number": 4.6, "oxygen_bond_angstrom": 2.022, "share_of_its_oxygens_on_Si": 0.5, "share_of_its_oxygens_on_Hf": 0.5}, "Nb": {"effective_coordination_number": 4.83, "oxygen_bond_angstrom": 1.942, "share_of_its_oxygens_on_Si": 0.32, "share_of_its_oxygens_on_Hf": 0.63}}, "Si_O_Si_bridges": 42, "oxygens_on_one_Si": 12, "O_O_bonds": 0}, "structure_from_the_learned_potentials": {"cell_angstrom": [10.5, 10.5, 29.0], "elements": "O Si Si O O Si Si O O Si O O O O O O Si Si O O O O O Si O O O O O Si O O Si Si Si O O O O O Si O Si O O Si O Si O O O O O O Si Si Si O Si O Si O O O O O Si Si Si O O O O O O O Hf O O Hf Hf O Hf O Hf O O Hf O O O Hf O O Hf O Hf O O Hf O O O O Hf O O O Hf Hf O O O Hf O Hf O Hf O O O Hf O Hf O Hf O O O Hf O O Hf O O Hf O Hf O O O Hf O O O Nb Mg O Nb O O O Mg O O O Mg O O O O Nb O Nb O Mg", "tags": "0111011010010010000011001111000001011000110100110100011000110100110110001221211212112121121222211112112222122112222121112112211212111221221121221111111111111111111111", "positions_angstrom": [[3.617, 1.126, 7.461], [0.306, 4.553, 11.983], [8.159, 0.964, 12.044], [8.491, 1.193, 10.488], [2.63, 7.328, 5.634], [10.406, 7.009, 9.938], [1.399, 1.745, 10.789], [6.095, 4.151, 5.871], [10.331, 9.403, 13.188], [1.507, 3.139, 6.257], [9.418, 0.23, 6.088], [2.976, 10.026, 13.896], [2.141, 4.634, 6.018], [0.182, 6.115, 6.08], [6.089, 2.753, 10.185], [10.441, 2.784, 5.925], [6.279, 2.517, 6.062], [1.749, 6.162, 6.41], [7.219, 9.412, 6.94], [8.988, 1.961, 8.011], [10.455, 7.194, 16.032], [9.301, 1.43, 13.158], [2.459, 2.173, 5.36], [8.832, 9.543, 7.041], [5.385, 4.11, 12.208], [5.62, 6.645, 11.168], [2.017, 7.545, 14.094], [3.798, 6.036, 12.974], [9.32, 8.074, 6.644], [2.61, 7.685, 8.73], [4.846, 8.746, 6.401], [6.202, 2.205, 7.66], [6.778, 5.261, 6.862], [9.161, 8.716, 12.277], [9.443, 6.507, 7.016], [0.395, 1.154, 9.68], [6.969, 1.944, 12.481], [1.699, 2.822, 7.852], [9.465, 6.393, 8.648], [7.808, 2.2, 5.61], [2.424, 8.926, 14.872], [9.453, 7.995, 10.87], [3.26, 8.761, 6.178], [4.097, 8.868, 10.805], [5.09, 1.649, 5.345], [9.194, 1.832, 6.386], [2.801, 1.8, 9.978], [5.299, 5.697, 12.474], [9.324, 9.931, 8.539], [0.141, 5.684, 10.852], [3.969, 6.852, 9.044], [2.619, 8.9, 7.655], [6.53, 4.688, 8.362], [7.986, 9.841, 12.174], [5.613, 2.556, 11.736], [3.077, 2.262, 8.488], [6.088, 8.315, 7.307], [6.265, 6.781, 6.817], [2.464, 6.028, 13.823], [1.672, 0.722, 11.95], [3.602, 1.123, 5.83], [4.473, 1.549, 12.057], [8.343, 5.433, 6.517], [1.749, 6.509, 8.018], [8.818, 7.621, 13.466], [5.514, 3.485, 17.435], [5.746, 3.326, 8.738], [9.403, 0.928, 9.19], [4.955, 7.735, 10.094], [5.972, 8.356, 8.94], [3.092, 10.142, 5.327], [4.138, 3.494, 8.588], [8.067, 6.367, 15.678], [0.311, 7.795, 21.649], [0.36, 9.546, 23.604], [9.619, 9.247, 19.24], [1.726, 9.544, 22.129], [3.271, 4.33, 18.445], [10.074, 4.277, 15.558], [6.974, 2.538, 22.148], [0.403, 7.679, 19.564], [5.563, 0.792, 21.659], [7.865, 2.575, 17.937], [7.035, 3.164, 19.773], [9.566, 4.289, 23.24], [1.876, 7.681, 18.176], [8.418, 9.542, 23.669], [1.087, 4.126, 19.158], [7.678, 4.652, 17.455], [8.086, 4.288, 21.861], [6.283, 5.988, 13.737], [6.974, 6.039, 22.147], [3.161, 9.542, 23.664], [8.42, 6.042, 23.669], [1.725, 2.544, 22.126], [6.794, 9.648, 20.035], [5.757, 7.75, 19.497], [2.508, 5.342, 15.325], [9.674, 3.793, 18.642], [6.978, 9.54, 22.143], [1.584, 9.508, 20.018], [4.309, 9.295, 19.318], [5.604, 2.538, 23.62], [5.559, 4.287, 21.661], [1.724, 6.044, 22.129], [2.84, 7.795, 21.845], [9.462, 6.452, 18.89], [8.089, 7.79, 21.856], [9.564, 7.791, 23.239], [5.252, 4.347, 19.491], [6.738, 5.931, 20.046], [5.56, 7.783, 21.66], [8.419, 2.538, 23.673], [9.567, 0.791, 23.238], [5.605, 6.036, 23.62], [2.7, 9.539, 18.014], [0.309, 4.293, 21.648], [5.273, 0.584, 19.5], [1.225, 0.258, 17.811], [0.748, 2.337, 14.644], [0.362, 2.544, 23.605], [6.446, 5.252, 15.803], [4.467, 2.454, 19.629], [4.308, 4.292, 23.241], [5.604, 9.54, 23.61], [3.081, 6.209, 17.354], [1.452, 5.926, 20.06], [2.843, 0.792, 21.843], [3.392, 2.92, 15.663], [4.308, 7.791, 23.241], [1.649, 2.769, 17.419], [6.889, 8.119, 17.965], [0.304, 0.625, 19.474], [2.839, 4.296, 21.845], [0.36, 6.042, 23.606], [8.01, 9.744, 18.146], [0.314, 0.798, 21.647], [4.309, 0.791, 23.24], [3.218, 8.572, 16.262], [9.033, 1.15, 18.734], [8.091, 0.79, 21.853], [9.48, 5.648, 17.005], [3.162, 2.543, 23.656], [3.162, 6.045, 23.661], [8.696, 9.492, 16.202], [3.762, 2.614, 17.442], [1.016, 0.493, 13.697], [1.416, 2.348, 20.009], [9.053, 2.857, 14.475], [1.368, 5.092, 13.108], [1.118, 5.2, 17.349], [9.437, 4.348, 12.858], [8.37, 4.879, 19.684], [7.51, 3.882, 14.598], [3.943, 0.764, 17.753], [8.598, 2.037, 16.067], [3.545, 10.386, 11.985], [0.854, 3.19, 11.327], [1.321, 7.881, 9.825], [6.634, 0.856, 18.034], [0.946, 9.581, 15.351], [1.471, 3.647, 15.761], [4.401, 6.358, 19.016], [9.8, 8.569, 15.055], [4.803, 6.11, 16.394], [8.242, 5.767, 13.639]]}, "structure_after_r2SCAN": {"cell_angstrom": [10.5, 10.5, 29.0], "elements": "O Si Si O O Si Si O O Si O O O O O O Si Si O O O O O Si O O O O O Si O O Si Si Si O O O O O Si O Si O O Si O Si O O O O O O Si Si Si O Si O Si O O O O O Si Si Si O O O O O O O Hf O O Hf Hf O Hf O Hf O O Hf O O O Hf O O Hf O Hf O O Hf O O O O Hf O O O Hf Hf O O O Hf O Hf O Hf O O O Hf O Hf O Hf O O O Hf O O Hf O O Hf O Hf O O O Hf O O O Nb Mg O Nb O O O Mg O O O Mg O O O O Nb O Nb O Mg", "tags": "0111011010010010000011001111000001011000110100110100011000110100110110001221211212112121121222211112112222122112222121112112211212111221221121221111111111111111111111", "positions_angstrom": [[3.617, 1.126, 7.461], [0.379, 4.456, 11.86], [8.191, 0.868, 11.97], [8.498, 1.162, 10.438], [2.63, 7.328, 5.634], [10.453, 6.966, 9.889], [1.446, 1.633, 10.741], [6.095, 4.151, 5.871], [10.382, 9.277, 13.113], [1.507, 3.139, 6.257], [9.418, 0.23, 6.088], [3.062, 9.871, 13.807], [2.141, 4.634, 6.018], [0.182, 6.115, 6.08], [6.108, 2.732, 10.177], [10.441, 2.784, 5.925], [6.279, 2.517, 6.062], [1.749, 6.162, 6.41], [7.219, 9.412, 6.94], [8.988, 1.961, 8.011], [10.608, 7.019, 15.98], [9.404, 1.305, 13.013], [2.459, 2.173, 5.36], [8.832, 9.543, 7.041], [5.461, 4.046, 12.222], [5.701, 6.563, 11.091], [1.989, 7.387, 13.948], [3.864, 5.995, 12.859], [9.32, 8.074, 6.644], [2.61, 7.685, 8.73], [4.846, 8.746, 6.401], [6.202, 2.205, 7.66], [6.778, 5.261, 6.862], [9.191, 8.631, 12.208], [9.443, 6.507, 7.016], [0.431, 1.069, 9.639], [7.045, 1.876, 12.46], [1.699, 2.822, 7.852], [9.465, 6.393, 8.648], [7.808, 2.2, 5.61], [2.499, 8.738, 14.731], [9.473, 7.916, 10.814], [3.26, 8.761, 6.178], [4.172, 8.795, 10.859], [5.09, 1.649, 5.345], [9.194, 1.832, 6.386], [2.854, 1.735, 9.961], [5.372, 5.641, 12.401], [9.324, 9.931, 8.539], [0.23, 5.624, 10.779], [3.969, 6.852, 9.044], [2.619, 8.9, 7.655], [6.53, 4.688, 8.362], [8.011, 9.752, 12.12], [5.672, 2.5, 11.727], [3.077, 2.262, 8.488], [6.088, 8.315, 7.307], [6.265, 6.781, 6.817], [2.528, 5.894, 13.688], [1.733, 0.598, 11.886], [3.602, 1.123, 5.83], [4.539, 1.5, 12.084], [8.343, 5.433, 6.517], [1.749, 6.509, 8.018], [8.87, 7.504, 13.374], [5.654, 3.238, 17.246], [5.746, 3.326, 8.738], [9.429, 0.917, 9.156], [4.99, 7.689, 10.078], [5.972, 8.356, 8.94], [3.092, 10.142, 5.327], [4.138, 3.494, 8.588], [8.235, 6.2, 15.531], [0.487, 7.511, 21.44], [0.536, 9.262, 23.394], [9.805, 8.979, 19.026], [1.902, 9.261, 21.92], [3.419, 4.056, 18.263], [10.204, 4.089, 15.387], [7.15, 2.254, 21.938], [0.578, 7.406, 19.363], [5.739, 0.509, 21.45], [8.034, 2.314, 17.726], [7.195, 2.872, 19.588], [9.742, 4.005, 23.03], [2.049, 7.437, 18.005], [8.594, 9.258, 23.46], [1.232, 3.851, 18.968], [7.821, 4.438, 17.321], [8.262, 4.004, 21.651], [6.357, 5.934, 13.666], [7.15, 5.755, 21.938], [3.337, 9.259, 23.454], [8.596, 5.758, 23.46], [1.901, 2.26, 21.917], [6.965, 9.372, 19.838], [5.922, 7.469, 19.291], [2.639, 5.168, 15.169], [9.83, 3.494, 18.448], [7.154, 9.256, 21.933], [1.764, 9.246, 19.82], [4.497, 9.031, 19.098], [5.78, 2.254, 23.41], [5.735, 4.004, 21.452], [1.9, 5.761, 21.919], [3.016, 7.511, 21.636], [9.641, 6.159, 18.756], [8.265, 7.506, 21.646], [9.74, 7.507, 23.03], [5.405, 4.063, 19.277], [6.902, 5.658, 19.851], [5.736, 7.5, 21.451], [8.595, 2.254, 23.463], [9.743, 0.507, 23.028], [5.781, 5.752, 23.41], [2.873, 9.296, 17.824], [0.485, 4.009, 21.438], [5.444, 0.334, 19.278], [1.425, 0.045, 17.635], [0.857, 2.164, 14.464], [0.538, 2.26, 23.395], [6.592, 5.119, 15.673], [4.615, 2.182, 19.431], [4.484, 4.008, 23.032], [5.78, 9.256, 23.401], [3.212, 5.954, 17.204], [1.641, 5.654, 19.859], [3.019, 0.508, 21.634], [3.538, 2.721, 15.458], [4.484, 7.507, 23.032], [1.801, 2.525, 17.205], [7.083, 7.818, 17.783], [0.462, 0.352, 19.268], [3.015, 4.013, 21.636], [0.536, 5.758, 23.396], [8.164, 9.48, 17.972], [0.49, 0.514, 21.438], [4.485, 0.507, 23.03], [3.337, 8.324, 16.076], [9.201, 0.878, 18.509], [8.267, 0.507, 21.643], [9.628, 5.44, 16.828], [3.338, 2.259, 23.446], [3.338, 5.761, 23.451], [8.802, 9.312, 16.037], [3.896, 2.369, 17.22], [1.092, 0.314, 13.616], [1.579, 2.072, 19.808], [9.128, 2.737, 14.282], [1.456, 4.922, 13.001], [1.263, 4.941, 17.178], [9.51, 4.244, 12.734], [8.507, 4.596, 19.449], [7.592, 3.767, 14.451], [4.114, 0.516, 17.538], [8.695, 1.854, 15.853], [3.623, 10.336, 11.935], [0.896, 3.084, 11.236], [1.346, 7.875, 9.835], [6.8, 0.589, 17.837], [1.042, 9.389, 15.254], [1.607, 3.447, 15.562], [4.555, 6.078, 18.861], [9.91, 8.352, 14.943], [4.928, 5.91, 16.264], [8.297, 5.65, 13.466]]}, "run_times": ["melt and quench of 2 cells with the learned potential PET-MAD, 64 runs (166 atoms): 3,460 to 5,289 s each on 4 vCPUs (AMD EPYC).", "r²SCAN relaxation, 128 runs (166 atoms): 103 to 1,461 s each on 16 vCPUs (AMD EPYC, Intel Xeon).", "HSE06 single point, 4 runs (166 atoms): 423 to 511 s each on 16 vCPUs (AMD EPYC)."]}